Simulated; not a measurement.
{"formula": "Ba2ZnGa2", "space_group": "Immm", "property": "magnetic ground state among collinear orders", "method": {"name": "r²SCAN", "program": "dft", "known_error": "On metals with no moment on V to Ni or in an f shell in our tests, it told rightly whether a magnet has a net moment or is an antiferromagnet in 4 of 7, gave moments to 7 of 18 that have no magnetic order, and made weak magnets' moments several times too large. Its competing phases and elements may have used any of our builds. Put on one zero, their energies agreed within 0.13 meV per atom in nine of ten, but about one magnetic run in fifty ended in another state."}, "notes": ["The moments are spins alone, and a site's is that within a sphere whose radius is about 0.4 of its atom's shortest bond.", "The polarisation is averaged over about 0.1 eV."], "caution": "Some of these results are doubtful; see the notes after them.", "values": {"magnetic_order": "ferromagnetic", "kind_of_order_is_decided_in_this_method": false, "net_moment_μB_per_formula_unit": 0.6, "magnetisation_T": 0.046, "site_moments_μB": {"Ba": 0.06, "Ga": 0.04}, "spin_polarisation_at_fermi_level_percent": 6, "list_of_orders": [{"order": "parallel spins", "energy_meV_per_magnetic_atom": 0}, {"order": "no moments", "energy_meV_per_magnetic_atom": 1.7}]}, "structure": {"cell": {"a": 4.287, "b": 6.988, "c": 10.212}, "sites": [["Ba", "4i", 0, 0, 0.3234], ["Zn", "2b", 0, 0.5, 0.5], ["Ga", "4g", 0, 0.191, 0]], "relaxed_in": "r²SCAN", "starting_structure": "a calculated one from the Alexandria database"}, "ground_state": {"method": "r²SCAN", "program": "dft", "energy_above_hull_meV_per_atom": 34}, "notes_on_the_results": {"notes": ["By their coarse meshes of k-points, the list's energies can be several meV off.", "The magnetic order is undecided, since the lowest states are too close to rank with confidence. One of them has no moments, and the values are for another. DFT often gives a metal weak moments that the real one lacks, so this one's may not be real.", "No state is clearly lower than this one, of those found from seven collinear starts. The list's distances and energies, per Ba or Ga atom, are from rougher runs with fewer k-points, on the structure relaxed from parallel spins. With the full k-points, and relaxed only where that promised a gain, the best other state lies 2.0 meV per Ba or Ga atom higher. One rougher run, whose opposed spins are slight within the atomic spheres, ended 0.4 meV per Ba or Ga atom below parallel spins, and isn't counted among the other states."]}}